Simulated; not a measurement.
{"material": "amorphous Si₉₃La₇ oxide", "nominal_atomic_percent": {"La": 2.36, "O": 66.27, "Si": 31.37}, "how_its_cells_were_made": "The learned potential PET-MAD-S 1.6 cooled 6 melts of about 100 atoms (starting temperature 4100 to 4500 K) at 91 to 99 K/ps, with its pressure corrected to DFT's, to 45% of their starting temperature, and then to 300 K in a few ps. VASP, in r²SCAN+rVV10 without spin, then relaxed each glass's atoms and volume at 0 K. Springs kept the hot anions from pairing. So fast a quench leaves more disorder than a real glass has, and the composition may really crystallise or unmix.", "cells": 6, "density": {"method": "The volume that VASP's r²SCAN+rVV10 gave after the learned potential's quench.", "known_error": "It was 4% from the measured density (root mean square) in 45 oxide glasses and dense films.", "caution": "Some of these results are doubtful; see the notes after them.", "g_per_cm3": 2.48, "notes_on_the_results": {"caution": ["In cells 1 and 2, 10 to 14% of the volume lies over 2.2 Å from any atom, where another cell of this glass has 2%. Such holes can put the density, the conductivity and the dielectric constants far under a dense film's."]}}, "thermal_conductivity": {"method": "Calculated by the harmonic theory of Allen and Feldman, in r²SCAN+rVV10 without spin, by our plane-wave PAW DFT code. That relaxed each cell's atoms again at its volume, to 0.003 eV/Å, and found its force constants by perturbation theory, at 500 eV and Γ. They were interpolated to 4×4×4 wavevectors, with the long-ranged forces of the Born charges. A mode's diffusivity sums its couplings to the others by the heat flux, and we gave that sum's delta function a Gaussian's standard deviation of 1.4 to 1.5 meV, which is four spacings of the lower half of the modes. The modes have Bose–Einstein statistics, and the structure is frozen at every temperature. Anharmonicity, the long free paths of sound waves, any electrons' heat and a film's interfaces are left out.", "known_error": "It usually reads low, and it failed its check on films. For about 55 bulk oxide glasses at room temperature, it gave a median 0.8 of the measured value, and 0.65 to 1.1 for eight in ten. About a quarter of those were measured as diffusivities, which we multiplied by our own heat capacities. For 19 oxide and nitride films the median was 0.8 too, but that range was 0.5 to 1.6, and it predicted the changes between one laboratory's films no better than assuming none. In–Zn and In–Ga–Zn oxides read 0.45 to 0.75, and no oxide of Hf or Zr could be checked. Other temperatures are nearly unchecked, and the cold values can be much lower still, as Si₃N₄'s was at 100 K.", "numerical_tests": "In tests on three to fourteen oxide cells each, other k-points, a higher cutoff or HSE06 moved the value at 300 K by under 2%. Twice the atoms moved Al₂O₃'s by 2%, and SiO₂'s by −1 ± 8%. VASP's force constants, with our own sum, agreed within 3% in two cells.", "cautions": ["Some of these results are doubtful; see the notes after them."], "at_300_k_w_per_m_k": 0.865, "its_standard_error_over_the_cells": 0.03, "by_cell_at_300_k_w_per_m_k": {"1": 0.798, "2": 0.818, "3": 0.844, "4": 0.851, "5": 0.9, "6": 0.976}, "thermal_diffusivity_at_300_k_mm2_per_s": 0.526, "by_temperature_w_per_m_k": {"100 K": 0.435, "150 K": 0.6, "200 K": 0.716, "250 K": 0.8, "300 K": 0.865, "400 K": 0.954, "500 K": 1.01, "600 K": 1.05}, "notes_on_the_results": {"cautions": ["In cells 3 and 6, some interpolated modes away from Γ are imaginary, and are left out."]}}, "minimum_thermal_conductivity": {"method": "Cahill and Pohl's formula, for comparison, with the speeds of sound from Voigt's averages of VASP's r²SCAN+rVV10 elastic constants. For those a learned potential proposed how the ions follow a strain.", "known_error": "For about 75 oxides and nitrides, the value at 300 K was a median 1.0 times the measured one, and 0.7 to 1.6 for eight in ten. Such cells' Young's moduli average about a fifth under the measured ones, so the speeds are probably a tenth low.", "longitudinal_and_transverse_speeds_km_per_s": [5.51, 3.28], "at_300_k_w_per_m_k": 0.97, "at_high_temperature_w_per_m_k": 1.1}, "thermodynamics": {"method": "Our harmonic sums over the same r²SCAN+rVV10 modes of our DFT code, at constant volume.", "known_error": "They weren't checked against measurements. They leave out anharmonicity, expansion, the glass transition and the configurational entropy.", "heat_capacity_j_per_g_k": {"100 K": 0.245, "150 K": 0.378, "200 K": 0.49, "250 K": 0.584, "300 K": 0.663, "400 K": 0.784, "500 K": 0.867, "600 K": 0.924}, "vibrational_entropy_at_300_k_j_per_k_and_mole_of_atoms": 14.8, "zero_point_energy_mev_per_atom": 102.0}, "vibrations": {"method": "Our sums over the same harmonic r²SCAN+rVV10 modes and Allen–Feldman diffusivities of our DFT code, with the cells pooled. A participation ratio is 1 where all atoms share a mode's energy equally.", "known_error": "They weren't checked against measurements. In four cells of various glasses, VASP's wavenumbers agreed within about 5 cm⁻¹ (root mean square). So small a cell describes the lowest band poorly, and overstates a localised mode's participation ratio.", "columns": ["per cent of the modes", "their mean diffusivity in mm²/s", "per cent of the conductivity at 300 K", "their mean participation ratio at Γ", "per cent of the infrared intensity at Γ, by the Born charges of every cell"], "by_wavenumber_per_cm": {"0 to 100": [7.2, 0.887, 20.1, 0.33, 0.2], "100 to 200": [11.5, 0.746, 26.0, 0.47, 0.6], "200 to 300": [11.6, 0.599, 19.4, 0.47, 1.3], "300 to 400": [13.3, 0.458, 15.3, 0.49, 4.1], "400 to 500": [12.0, 0.334, 8.8, 0.46, 11.2], "500 to 600": [5.3, 0.258, 2.5, 0.4, 2.6], "600 to 700": [4.5, 0.377, 2.5, 0.38, 2.1], "700 to 800": [6.3, 0.336, 2.5, 0.31, 3.4], "800 to 900": [6.5, 0.162, 1.0, 0.23, 5.8], "900 to 1000": [3.6, 0.063, 0.2, 0.09, 12.3], "1000 to 1100": [8.8, 0.176, 0.8, 0.21, 42.3], "1100 to 1200": [7.0, 0.268, 0.7, 0.23, 11.7], "1200 to 1300": [2.2, 0.211, 0.1, 0.1, 2.4]}}, "dielectric_response": {"method": "Perturbation theory in r²SCAN+rVV10 by our DFT code, on a shifted 2×2×2 mesh, with the ions' part from the harmonic modes at Γ. One soft mode can dominate that part in a cell, so these are medians over every cell.", "known_error": "These weren't themselves checked against measurements. In 356 oxide cells both constants were a median 2% above those of a method in VASP, whose static constant erred by about 25% against measured oxides. That one was 1.6 to 1.8 times too high for five of nine films with much La or Zr, and only 0.4 to 0.6 of the four highest measured constants, those of Nb₂O₅, SrTa₂O₆, LaLuO₃ and a bismuth borate.", "electronic_dielectric_constant": 2.22, "static_dielectric_constant": 4.72, "mean_born_charges_e": {"La": 3.6, "O": -1.64, "Si": 3.21}}, "run_times": ["r²SCAN+rVV10 relaxation, perturbation theory with a field and Allen–Feldman sums in our DFT code, 6 runs (98 to 101 atoms): 498 to 970 s each on 16 vCPUs (AMD EPYC)."]}